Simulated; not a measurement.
{"formula": "Li2In2GeSe6", "space_group": "Cc", "property": "band gap under pressure", "method": {"name": "r²SCAN+rVV10, from cells of slightly less and more volume with the shape and atoms relaxed, at 0 K", "program": "dft", "known_error": "In our tests of r²SCAN on nine mostly stiff crystals without moments, the gap's dE/d ln V was on average 1.0 eV from the measured one and its dE/dP 7 meV per GPa, though a soft crystal's error per GPa can be many times that."}, "notes": ["The remaining notes are on the crystal's structure and ground state.", "The gap in r²SCAN+rVV10 is typically 20 to 30% too narrow, by our tests."], "caution": "Some of these results are doubtful; see the notes after them.", "structure": {"cell": {"a": 12.762, "b": 7.449, "c": 12.694, "beta": 110.04}, "sites": [["Li", "4a", 0, 0.1005, 0], ["Li", "4a", 0.211, 0.2947, 0.6676], ["In", "4a", 0.0234, 0.4068, 0.3142], ["In", "4a", 0.3458, 0.0702, 0.0102], ["Ge", "4a", 0.275, 0.2336, 0.2517], ["Se", "4a", 0.0182, 0.2549, 0.4971], ["Se", "4a", 0.1965, 0.2623, 0.0577], ["Se", "4a", 0.2031, 0.9775, 0.3061], ["Se", "4a", 0.2299, 0.4859, 0.3371], ["Se", "4a", 0.3972, 0.2301, 0.6235], ["Se", "4a", 0.4684, 0.2491, 0.3031]], "relaxed_in": "r²SCAN+rVV10", "starting_structure": "a measured one from the Crystallography Open Database"}, "values": {"gap_slope_with_pressure_meV_per_GPa": -16.3, "gap_slope_with_log_volume_eV": 0.44, "least_direct_gap_slope_with_log_volume_eV": 0.44, "hydrostatic_bulk_modulus_GPa": 26.8}, "ground_state": {"method": "r²SCAN+rVV10", "program": "dft", "energy_above_hull_meV_per_atom": 5, "band_gap_eV": 1.63, "magnetic_order": "none"}, "notes_on_the_results": {"notes": ["With 2% less and more volume (steps of 0.02 in ln V), and the shape and atoms relaxed, the pressure changes by +0.56 and −0.51 GPa, which is a bulk modulus of 26.8 GPa. Each 1% of volume changes a by 0.27%, b by 0.45% and c by 0.23%, and the angles too.", "The r²SCAN+rVV10 gap changes by −8 meV when squeezed and by +10 meV when stretched, so dE/d ln V is 0.44 eV and dE/dP is −16.3 meV per GPa.", "The gap stays direct, so the least direct gap has nearly the same slope.", "A slope of under 1 eV in the volume is within the method's error, so even its sign is unsure."]}, "run_times": {"this_property": ["r²SCAN+rVV10 relaxation in a fixed cell, 7 runs (22 atoms, 75 k-points): from 47 s (3 steps) to 91 s (6 steps) on 16 vCPUs, summing to 8.7 min.", "r²SCAN+rVV10 single point with band energies, 3 runs (22 atoms, 18 k-points, bands at 14 k-points): 11 to 13 s each on 16 vCPUs (AMD EPYC), summing to 35 s.", "Together these used 2.5 vCPU-hours."]}}